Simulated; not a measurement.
{"formula": "Ni2Ga", "space_group": "P-3m1", "property": "relaxed structure and formation energy", "method": {"name": "r²SCAN", "program": "dft", "known_error": "On alloys and other crystals with few anions or none in our tests, it missed measured formation enthalpies by 0.05 eV per atom and volumes by 1.5% on average. Its competing phases and elements may have used any of our builds. Put on one zero, their energies agreed within 0.13 meV per atom in nine of ten, but about one magnetic run in fifty ended in another state."}, "notes": ["A learned potential took the relaxation's first steps, and DFT finished it. No distortion of lower symmetry was looked for, except any that an order of spins or orbitals brings, so the crystal may be unstable against one.", "The hull is built from a list of measured and predicted phases of these elements, in the same method. Most of those were relaxed by a learned potential and then loosely by DFT, which in a few left the potential's cell as it was.", "In our tests the cohesive energies of 22 transition metals missed by 0.4 eV per atom on average, and a compound carries its elements' errors in proportion.", "The states at the Fermi level are averaged over about 0.1 eV.", "A label such as Ni1 counts that element's sites, in the structure's order.", "The formation energy is relative to ferromagnetic fcc Ni and α-Ga."], "values": {"formation_energy_eV_per_atom": -0.307, "energy_above_hull_meV_per_atom": 26, "cohesive_energy_eV_per_atom": 4.35, "band_gap_eV": 0.0, "states_at_fermi_level_per_eV_per_atom": 0.46, "unenhanced_sommerfeld_coefficient_mJ_per_K2_per_mol_of_atoms": 1.09, "density_g_per_cm3": 9.1, "volume_Å3_per_atom": 11.38, "magnetic_order": "none", "dimensions_of_bonding": 3, "is_polar": false, "nearest_neighbours_Å": {"Ni–Ga": 2.35, "Ni–Ni": 2.48}, "neighbours": {"Ni1": "8 Ni (2 at 2.48 and 6 at 2.51 Å) and 6 Ga at 2.73 Å", "Ni2": "8 Ni (2 at 2.48 and 6 at 2.74 Å) and 6 Ga at 2.52 Å", "Ni3": "5 Ga (3 at 2.35, 1 at 2.45 and 1 at 2.50 Å) and 6 Ni (3 at 2.51 and 3 at 2.74 Å)", "Ga": "11 Ni at 2.35 to 2.73 Å"}, "shortest_distances_of_other_pairs_Å": {"Ga–Ga": 3.07}, "lowest_mixture_of_other_formulas": [{"formula": "Ni5Ga3", "space_group": "Cmmm", "share_of_atoms": 0.667, "formation_energy_eV_per_atom": -0.359, "structure_is_from": "the Materials Project"}, {"formula": "Ni3Ga", "space_group": "Pm-3m", "share_of_atoms": 0.333, "formation_energy_eV_per_atom": -0.278, "structure_is_from": "the Materials Project"}], "energy_above_that_mixture_meV_per_atom": 25}, "structure": {"cell": {"a": 3.989, "c": 4.953}, "sites": [["Ni", "1a", 0, 0, 0], ["Ni", "1b", 0, 0, 0.5], ["Ni", "2d", "1/3", "2/3", 0.1992], ["Ga", "2d", "1/3", "2/3", 0.7048]], "relaxed_in": "r²SCAN", "before_relaxation": {"source": "a calculated one from the Alexandria database", "space_group": "P-3m1", "cell": {"a": 4.04, "c": 5.029}, "sites": [["Ni", "1a", 0, 0, 0], ["Ni", "1b", 0, 0, 0.5], ["Ni", "2d", "1/3", "2/3", 0.2034], ["Ga", "2d", "1/3", "2/3", 0.7086]]}}, "notes_on_the_results": {"notes": ["The crystal lies 26 meV per atom above another structure of this formula, one built by analogy with a form of Pt₂Ga, in space group Pmma. That structure has a formation energy of −0.333 eV per atom and 11.3 Å³ per atom, and is listed with 24 atoms in its primitive cell. On its own mesh of k-points, that structure's gap is zero in r²SCAN.", "Another structure of this formula, one from the Materials Project in space group P6_3/mmc, lies 6 meV per atom above the crystal.", "No lower state came from starting with parallel or opposed spins."]}, "run_times": {"relaxation_and_ground_state": ["The learned potential PET-OMat, first guess at the structure, which DFT may not use (6 atoms): 12 s on 4 vCPUs (AMD EPYC).", "r²SCAN single point, 13 runs: from 6 s (6 atoms, 486 k-points, light settings) to 19 s (12 atoms, 243 k-points, spin-polarised, light settings) on 4 vCPUs (Intel Xeon), summing to 2.7 min.", "r²SCAN relaxation (6 atoms, 486 k-points, 6 steps): 13 s on 4 vCPUs (Intel Xeon).", "r²SCAN single point with band energies (6 atoms, 800 k-points, bands at 406 k-points): 21 s on 4 vCPUs (Intel Xeon).", "Together these used 14 vCPU-minutes."]}}